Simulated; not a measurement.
{"formula": "C15H9I2N", "space_group": "P-1", "property": "spin–orbit splittings at the band edges", "method": {"name": "r²SCAN with spin–orbit coupling", "program": "dft", "known_error": "In our tests on 11 semiconductors with no atom heavier than tellurium, r²SCAN's split-off energies were typically 5% under the measured ones (in Carrier and Wei, arXiv:cond-mat/0403409), while its gaps are usually too narrow, and its spin splittings have had only one test against measurement (Sakano et al., arXiv:1205.3005)."}, "notes": ["The bands, and so the gap, were made self-consistent with spin–orbit coupling, with no atom moved.", "The crystal has an inversion, which with time reversal keeps every level twofold, so no band's spins are split.", "Coordinates of k are in the reciprocal axes of the conventional cell.", "The remaining notes are on the crystal's structure and ground state.", "In a crystal of molecules, the gap in r²SCAN+rVV10 was typically 35 to 45% narrower than by G₀W₀ in our tests."], "caution": "Some of these results are doubtful; see the notes after them.", "structure": {"cell": {"a": 7.977, "b": 9.525, "c": 10.103, "alpha": 105.12, "beta": 97.01, "gamma": 113.4}, "sites": [["C", "2i", 0.0234, 0.2637, 0.3124], ["C", "2i", 0.0392, 0.2107, 0.5364], ["C", "2i", 0.036, 0.8286, 0.3513], ["C", "2i", 0.0663, 0.1483, 0.7534], ["C", "2i", 0.0556, 0.7639, 0.5767], ["C", "2i", 0.0784, 0.5763, 0.8108], ["C", "2i", 0.0785, 0.7233, 0.8132], ["C", "2i", 0.1752, 0.5661, 0.9289], ["C", "2i", 0.1784, 0.8603, 0.9349], ["C", "2i", 0.2086, 0.2755, 0.3254], ["C", "2i", 0.223, 0.2232, 0.5333], ["C", "2i", 0.2482, 0.1632, 0.7505], ["C", "2i", 0.2742, 0.7027, 0.0501], ["C", "2i", 0.2772, 0.8504, 0.0527], ["C", "2i", 0.3249, 0.1995, 0.6425], ["H", "2i", 0.0064, 0.1194, 0.8391], ["H", "2i", 0.0007, 0.47, 0.7164], ["H", "2i", 0.1767, 0.8412, 0.349], ["H", "2i", 0.1709, 0.4505, 0.9272], ["H", "2i", 0.178, 0.9748, 0.9383], ["H", "2i", 0.3281, 0.1448, 0.8336], ["H", "2i", 0.3463, 0.692, 0.1423], ["H", "2i", 0.3555, 0.9584, 0.1461], ["H", "2i", 0.4639, 0.2098, 0.6371], ["N", "2i", 0.3043, 0.2578, 0.4277], ["I", "2i", 0.319, 0.7621, 0.5755], ["I", "2i", 0.3521, 0.3351, 0.1686]], "relaxed_in": "r²SCAN+rVV10", "starting_structure": "a measured one from the Crystallography Open Database"}, "values": {"r²SCAN_gap_without_the_coupling_eV": 2.84, "r²SCAN_gap_with_the_coupling_eV": 2.74, "valence_top_at": "zone-boundary point k = (0.5, 0, −0.5)", "conduction_bottom_at": "zone-boundary point k = (0.5, 0, −0.5)", "valence_spin_splitting_meV": 0, "valence_spin_splitting_coefficient_α_eV_Å": 0, "conduction_spin_splitting_meV": 0, "conduction_spin_splitting_coefficient_α_eV_Å": 0}, "ground_state": {"method": "r²SCAN+rVV10", "program": "dft", "energy_above_hull_meV_per_atom": 260, "magnetic_order": "none"}, "notes_on_the_results": {"notes": ["Without the coupling, the valence edge at the zone-boundary point k = (0.5, 0, 0) has three levels within 187 meV. With it, the second pair of levels there lies 119 meV lower than the first, and the third 328 meV lower. The closest fit to one threefold level has a split-off energy of 232 meV. That doesn't count as a value, since without the coupling another level lies 421 meV lower, and the coupling here may be strong enough to mingle the two.", "Without the coupling, the conduction edge isn't a threefold level that lies clear of the other bands, so it gets no split-off energy."]}, "run_times": {"this_property": ["r²SCAN single point, 2 runs (54 atoms): 11 s (18 k-points) and 37 s (60 k-points) on 16 vCPUs (Intel Xeon).", "r²SCAN single point with band energies, 3 runs (54 atoms, 18 k-points): from 19 s (bands at 15 k-points) to 32 s (bands at 46 k-points) on 16 vCPUs (Intel Xeon), summing to 83 s.", "r²SCAN+SOC single point with band energies (54 atoms, 18 k-points, with a search for the band edges over many further k-points): 20 s on 16 vCPUs (AMD EPYC).", "Together these used 40 vCPU-minutes."]}}